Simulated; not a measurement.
{"formula": "Ta2IrSi2", "space_group": "C2/m", "property": "Mössbauer parameters", "of": {"nucleus": "193Ir"}, "method": {"name": "r²SCAN", "program": "dft", "known_error": "These runs use's own PAW data, which differ from the ground state's."}, "notes": ["Spin–orbit coupling is left out, which can move the gradients at and beside Ta and Ir. In our tests it moved some heavy elements' by next to nothing, and Bi's in Bi₂Se₃ by over half.", "Where the asymmetry is near 1, the signs and Vzz's axis say little."], "values": {"sites": {"Ir": {"isomer_shift_mm_per_s": 0.18, "quadrupole_splitting_mm_per_s": 2.23, "Vzz_1e21_V_per_m2": 12.7, "asymmetry": 0.95, "Vzz_axis": "at 78° to its shortest bond (to Si)"}}}, "structure": {"cell": {"a": 9.993, "b": 3.784, "c": 9.106, "beta": 118.9}, "sites": [["Ta", "4i", 0.0233, 0, 0.1846], ["Ta", "4i", 0.1891, 0, 0.5982], ["Ir", "4i", 0.2893, 0, 0.1402], ["Si", "4i", 0.3669, 0, 0.9313], ["Si", "4i", 0.4711, 0, 0.6127]], "relaxed_in": "r²SCAN", "starting_structure": "a calculated one from the Alexandria database"}, "ground_state": {"method": "r²SCAN", "program": "dft", "energy_above_hull_meV_per_atom": 121, "magnetic_order": "none"}, "notes_on_the_results": {"notes": ["The parameters are for atoms at rest. Velocities are for the γ ray of 73 keV. The splitting has the sign of eQVzz, for the ground level's tabulated quadrupole moment Q of +751 mb (Stone, IAEA, INDC(NDS)-0833, 2021).", "By Löwdin's projections in the DFT code, Ir's d orbitals hold 8.11 electrons, and dxy + dx²−y² − (dxz + dyz)/2 − dz² is +0.02, with z along the axis of Vzz. These counts move charge from anions to cations, so they compare only between sites with like neighbours, and to about 0.03 electron. A positive imbalance makes Vzz more positive, but uneven p orbitals, which aren't counted, often outweigh it.", "The isomer shift is against Ir metal, from the density at the nucleus by a straight line that is fitted to the measured shifts of 7 sites. So few sites make the known error itself unsure, and five of them are complex ions, which we calculated in salts of our own choice."]}, "run_times": {"this_property": ["r²SCAN single point with electric field gradients (10 atoms, 3,267 k-points): 2.4 min on 16 vCPUs (Intel Xeon).", "r²SCAN single point with electric field gradients on a coarser k-mesh as a check (10 atoms, 1,280 k-points): 3.0 min on 4 vCPUs (Intel Xeon).", "r²SCAN single point (10 atoms, 675 k-points): 8 s on 16 vCPUs (AMD EPYC).", "Together these used 52 vCPU-minutes."]}}